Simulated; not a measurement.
{"formula": "MgHfAs2", "space_group": "R-3m", "property": "Bader charges", "method": {"name": "r²SCAN, with Bader's analysis of the density", "program": "our DFT code", "known_error": "In our tests on over 100 crystals, our DFT code's and VASP's mean charges of an element differed by 0.01 e in the median, and by about 0.3 e at most, in perchlorates, where our DFT code's match a calculation with all the electrons."}, "notes": ["A Bader charge is not an oxidation state: in a salt it's usually smaller, and in an alloy it also counts how the atoms share the space.", "Our own script averages the atoms' charges, and gives any maximum of the density on a bond between two like atoms of a non-metal or metalloid to those atoms.", "Electrons between the atoms, as in an electride, count as an atom's unless the density has a maximum there.", "The values leave out spin–orbit coupling."], "structure": {"cell": {"a": 3.848, "c": 19.213}, "sites": [["Mg", "3a", 0, 0, 0], ["Hf", "3b", 0, 0, 0.5], ["As", "6c", 0, 0, 0.2481]], "relaxed_in": "r²SCAN", "starting_structure": "a calculated one from the Alexandria database"}, "values": {"mean_charges_e": {"Mg": 1.67, "Hf": 1.89, "As": -1.78}, "mean_basin_volumes_Å3": {"Mg": 6.1, "Hf": 14.0, "As": 31.0}}, "ground_state": {"method": "r²SCAN", "program": "our DFT code", "energy_above_hull_meV_per_atom": 0, "magnetic_order": "none"}, "run_times": {"this_property": ["Our DFT code, r²SCAN single point with Bader charges (4 atoms, 2,916 k-points): 24 s on 4 vCPUs (AMD EPYC)."]}}